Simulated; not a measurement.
{"formula": "PaV(PO4)2", "space_group": "P-3m1", "property": "band gap", "method": {"name": "HSE06, without phonons or spin–orbit coupling", "program": "dft", "known_error": "We have no test on such magnets, and in our tests on four magnetic dioxides of actinides HSE06 missed the measured gap by 0.3 eV on average."}, "notes": ["Whether the gap is direct is judged in the zone of the magnetic cell, which is twice as large as the crystal's primitive cell and folds its bands.", "HSE06 can hold up moments and open a false gap in a compound that is really a metal, as many with one d electron or a mixed valence are.", "Spin–orbit coupling, which is left out, splits a partly filled f shell, and may change this gap markedly.", "The remaining notes are on the crystal's structure and ground state.", "Few compounds of Pa have been made, so a missing competing phase is likelier than usual.", "A partly filled 5f shell has several states in r²SCAN, and a calculation can end in one that is up to 0.1 eV per atom above the lowest, with another gap and another ranking of the magnetic orders.", "r²SCAN puts the filled 5f levels of protactinium too high and the empty ones too low, so the real gap may be much wider than r²SCAN's, as it was by 1.5 to 2 eV in our tests of three dioxides.", "r²SCAN+U can choose the wrong magnetic order, or give one to a crystal that really has none."], "caution": "The crystal's structure or ground state is in some doubt; see the notes after the results.", "values": {"band_gap_eV": 2.06, "gap_type": "indirect", "least_direct_gap_eV": 2.14, "band_gap_with_spin_orbit_eV": null, "sizes_of_the_largest_moments_within_atomic_spheres_μB": {"V": 2.22, "Pa": 0.89}}, "structure": {"cell": {"a": 5.121, "c": 6.733}, "sites": [["Pa", "1a", 0, 0, 0], ["V", "1b", 0, 0, 0.5], ["P", "2d", "1/3", "2/3", 0.2121], ["O", "2d", "1/3", "2/3", 0.985], ["O", "6i", 0.1691, 0.8309, 0.2825]], "relaxed_in": "r²SCAN+U (U = 1 eV on V)", "starting_structure": "a calculated one from the Alexandria database"}, "ground_state": {"method": "r²SCAN+U", "program": "dft", "energy_above_hull_meV_per_atom": 58, "band_gap_eV": 0.67, "band_gap_with_spin_orbit_eV": 0.57, "magnetic_order": "antiferromagnetic"}, "notes_on_the_results": {"notes": ["HSE06 with spin–orbit coupling isn't set up here for magnets. The change that the coupling makes in r²SCAN+U would leave a gap of 1.95 eV, but what it does to this partly filled shell there needn't hold in HSE06.", "The remaining notes are on the crystal's structure and ground state.", "The ground state's moments on protactinium are the spins alone, without the orbital moments that spin–orbit coupling brings. The real moments on protactinium, and their order, may be quite different, or they may vanish."]}, "run_times": {"this_property": ["HSE06 single point with band energies, 2 runs (24 atoms, 24 k-points, bands at 6 k-points, spin-polarised): 8.7 to 15 min each on 16 vCPUs (Intel Xeon).", "PBEsol+U single point, 2 runs (24 atoms, 12 k-points, spin-polarised): 44 s to 1.7 min each on 4 vCPUs (Intel Xeon).", "PBEsol+U single point (24 atoms, 12 k-points, spin-polarised): 43 s on 16 vCPUs (Intel Xeon).", "PBEsol+U search for the lowest filling of the orbitals (24 atoms, 12 k-points, spin-polarised, light settings): 7.1 min on 4 vCPUs (Intel Xeon).", "Together these used 7.1 vCPU-hours."]}}